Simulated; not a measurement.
{"formula": "Th2Se5", "space_group": "Pbcn", "property": "the gap and the moments in a hybrid functional", "method": {"name": "a hybrid functional, starting from the crystal as relaxed in r²SCAN", "program": "dft", "settings": {"hybrid": "B3LYP"}, "run_in": "B3LYP", "as_run": ["The DFT code calculated the crystal as relaxed in r²SCAN, with no atom moved, in B3LYP, which has 20% exact exchange at every range, with parameters fitted to molecules."], "in_general": "Bands and any moments are made self-consistent in the hybrid from the ground state's magnetic order, with atoms held and without spin–orbit coupling. The less a crystal screens, the more exact exchange it needs. In our tests against 125 nonmagnetic solids' measured gaps, HSE06 was mostly nearer where PBE0 gave under 5 eV, which averaged 0.5 too wide. PBE0 was nearer above. Beyond 6.5 eV both fell short. The DFT code gives the levels and the moments, and our own scripts find the band edges among them."}, "notes": ["The DFT code calculated the crystal as relaxed in r²SCAN, with no atom moved, in B3LYP, which has 20% exact exchange at every range, with parameters fitted to molecules."], "values": {"band_gap_by_B3LYP_in_eV": 1.74}, "structure": {"cell": {"a": 8.029, "b": 10.722, "c": 8.041}, "sites": [["Th", "8d", 0.262, 0.1471, -0.0129], ["Se", "4c", 0, 0.7496, 0.25], ["Se", "8d", 0.11, 0.1021, 0.3596], ["Se", "8d", 0.1325, 0.3927, 0.1162]], "relaxed_in": "r²SCAN", "starting_structure": "a measured one from the Crystallography Open Database"}, "notes_on_the_results": {"notes": ["Band gap (B3LYP): 1.74 eV, indirect, from a point near k = (0.43, 0.49, 0.08) to a point near k = (0.43, 0, 0.08). At their nearest, the two edges' k-points lie 0.29 Å⁻¹ apart. The least direct gap is 1.77 eV, at a point near k = (0.43, 0, 0.08). r²SCAN's own gap is 1.04 eV, and its least direct gap is 1.07 eV. Here k is in the reciprocal axes of the conventional cell."]}, "run_times": {"this_calculation": ["B3LYP single point with band energies (28 atoms, 24 k-points, bands at 4 k-points): 2.0 min on 32 vCPUs (Intel Xeon)."]}}